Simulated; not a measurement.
{"material": "amorphous SiO₂/largely crystalline HfO₂ with an oxide layer of 75% Ti and 25% Te", "family": "dipole layers between amorphous silica and largely crystalline hafnia", "design": {"dopant": "Ti", "codopant": "Te", "share": 25}, "added_cations_1e14_per_cm2": {"Te": 1.81, "Ti": 5.44}, "method": "Learned potentials made this structure. NEP89 quenched the two films, and PET-MAD relaxed them, and then, with every mass set to 25 u, melted the middle of the stack at 5000 K, held it at 3200 K for 4.5 ps, cooled it to 1400 K in 9 ps and then to 100 K, and relaxed it. r²SCAN at 500 eV (PAW, Γ point, dipole correction) then relaxed it for up to 12 steps, towards 0.12 eV/Å. Atoms tagged 0 stayed where the potentials put them, and those tagged 2 moved as one body. The undoped stacks' and crystalline oxides' values were calculated beforehand in the DFT code, with the same PAW files. A threshold shift is the vacuum step of a blank, which is the same stack with a layer of HfO₂, less this stack's.", "check_against_measurements": "This method missed its check: for six elements, differences between mean shifts were 0.32 V off, where 0.25 was allowed and predicting no change gives 0.44. That supports a large change's direction, and not its size. The other quantities are unchecked. No measured shift was compared for Te. Measured with Ti alone, in other stacks: about +0.25 V for 1 nm of its oxide (Maeng et al., Applied Physics Letters 96, 082905, 2010).", "limits": "There is no silicon channel, gate metal or fixed charge, and the layer was put at the interface by hand. The potentials have no explicit long-range electrostatics. PET-MAD's energies favour large dipoles more than r²SCAN's do, so it probably exaggerates differences between layers. The slab's free faces can set its gap. The melt's height is fixed by an assumed volume for each oxide, which the added thickness mostly repeats.", "note": "This is one small glass. Its step scatters from glass to glass by 0.6 to 1.2 V, depending on the layer, so only the mean of many is a prediction. A state's shares are as the DFT code divides it among the atoms, and another division would give other shares.", "zero_of_the_shifts": "The blank only adds HfO₂ to HfO₂, which should shift nothing, yet its vacuum step lies 0.26 ± 0.05 V from that of the stack with no layer, for an unknown cause. So the zero of these shifts is unsure by about that much, and those from the blank were mostly more negative than the measured ones.", "threshold_shift_of_all_cells_V": {"mean": -0.373, "standard_error": 0.063, "cells": 126, "mean_from_the_stack_with_no_layer": -0.104}, "r2SCAN": {"vacuum_step_hafnia_less_silica_eV": -1.669, "slab_gap_eV": 3.247, "highest_filled_state_shares": {"O": 0.87, "Si": 0.01, "Hf": 0.0, "Ti": 0.01, "Te": 0.11}, "lowest_empty_state_shares": {"O": 0.19, "Si": 0.0, "Hf": 0.03, "Ti": 0.78, "Te": 0.0}, "threshold_shift_V": 0.566, "largest_force_left_eV_per_angstrom": 0.075, "dopants": {"Te": {"effective_coordination_number": 3.08, "oxygen_bond_angstrom": 1.914, "share_of_its_oxygens_on_Si": 0.29, "share_of_its_oxygens_on_Hf": 0.57}, "Ti": {"effective_coordination_number": 4.21, "oxygen_bond_angstrom": 1.852, "share_of_its_oxygens_on_Si": 0.29, "share_of_its_oxygens_on_Hf": 0.48}}, "Si_O_Si_bridges": 40, "oxygens_on_one_Si": 16, "O_O_bonds": 0}, "structure_from_the_learned_potentials": {"cell_angstrom": [10.5, 10.5, 29.0], "elements": "O Si O Si O O Si Si O Si O Si O O O O Si O O O O Si Si O O O Si O O O O O Si O O O O Si O O O O Si O O Si Si Si O O O Si O O Si O O O O O O Si Si O O O O O Si Si Si Si O O O O O Hf O Hf O Hf O O O O Hf O O O Hf O O O Hf Hf O O O O O Hf O O O Hf O O O O O Hf Hf Hf Hf Hf Hf O O Hf O O O O Hf Hf O Hf O O Hf O Hf O O O O Hf Hf Hf O O O O O Ti O Te Ti O O O O O Ti O O Ti Te O O O Ti O O Ti O O", "tags": "110001111000001110101000011001101010100010010100000011001001111111111100121211121111221212211211111221221222122112122122212212122222111122121211111111111111111111111111", "positions_angstrom": [[3.502, 9.863, 13.17], [7.504, 3.003, 13.123], [5.775, 4.204, 5.422], [0.482, 7.724, 6.065], [7.397, 4.171, 7.432], [2.947, 3.463, 9.764], [5.655, 0.353, 10.366], [3.948, 6.287, 15.785], [6.72, 4.53, 12.956], [7.151, 4.893, 5.985], [1.87, 5.605, 8.3], [2.647, 4.184, 8.311], [4.549, 8.046, 6.323], [10.038, 4.964, 7.296], [5.088, 1.873, 10.571], [6.029, 5.843, 10.858], [5.741, 6.998, 9.785], [0.224, 9.252, 5.52], [7.148, 7.91, 9.843], [6.677, 8.81, 7.436], [6.129, 10.12, 11.74], [1.114, 0.074, 5.973], [10.056, 5.0, 5.665], [2.691, 8.866, 8.226], [0.391, 0.531, 7.341], [0.666, 5.238, 12.082], [3.624, 2.544, 10.957], [0.072, 7.45, 7.64], [1.223, 1.496, 5.192], [10.224, 6.116, 9.794], [0.939, 10.371, 12.928], [8.544, 4.627, 5.161], [3.373, 8.97, 9.706], [0.797, 4.043, 5.185], [2.658, 1.313, 11.443], [3.434, 2.932, 5.476], [6.919, 0.001, 9.397], [5.918, 7.465, 6.954], [4.088, 4.281, 7.575], [10.306, 6.548, 5.183], [3.588, 7.801, 15.254], [8.363, 1.619, 7.526], [0.286, 5.98, 8.321], [7.374, 2.777, 9.513], [2.669, 10.062, 6.026], [7.05, 5.923, 12.126], [9.507, 0.617, 8.149], [7.537, 9.067, 8.781], [5.611, 6.534, 8.246], [2.092, 7.518, 6.013], [8.942, 9.605, 8.254], [4.738, 3.371, 6.379], [8.124, 2.222, 11.846], [9.614, 1.238, 9.68], [7.131, 2.637, 7.916], [1.788, 3.089, 7.438], [8.577, 5.722, 11.697], [5.706, 2.26, 7.149], [6.842, 6.506, 6.017], [6.883, 7.347, 12.873], [4.389, 10.199, 9.603], [8.729, 2.433, 10.355], [3.367, 7.104, 19.373], [2.602, 5.566, 16.367], [8.389, 9.565, 16.381], [4.325, 7.708, 10.135], [3.456, 2.696, 15.111], [2.292, 9.266, 10.878], [2.34, 10.36, 12.116], [9.923, 5.163, 11.054], [1.808, 2.898, 5.801], [3.081, 8.616, 6.661], [3.14, 8.3, 18.175], [1.985, 9.03, 23.835], [7.268, 3.415, 18.47], [5.486, 9.028, 23.831], [0.248, 3.297, 17.3], [0.079, 7.048, 19.76], [8.878, 8.094, 19.946], [3.736, 2.631, 23.397], [8.905, 5.567, 20.118], [3.562, 1.72, 19.741], [0.239, 0.382, 18.038], [1.986, 0.338, 20.24], [3.738, 4.1, 22.006], [7.238, 4.099, 22.015], [7.113, 6.946, 19.762], [1.994, 6.587, 23.78], [10.236, 1.395, 15.121], [0.235, 4.103, 22.019], [7.235, 2.626, 23.402], [8.983, 0.275, 20.114], [5.43, 0.197, 20.135], [8.985, 6.586, 23.787], [0.332, 1.493, 19.703], [1.617, 9.572, 17.32], [6.071, 9.749, 14.439], [3.574, 0.482, 18.156], [4.884, 7.667, 19.756], [1.989, 3.779, 23.827], [7.24, 1.374, 21.816], [4.749, 3.62, 13.948], [3.744, 6.628, 21.821], [0.228, 1.377, 21.821], [8.806, 4.546, 16.374], [5.488, 5.217, 22.303], [0.233, 9.349, 22.022], [7.238, 6.627, 21.825], [9.864, 6.662, 14.283], [3.734, 9.348, 22.015], [8.984, 3.778, 23.835], [5.435, 4.308, 18.428], [1.982, 4.348, 17.84], [3.737, 7.879, 23.408], [9.137, 4.325, 18.431], [0.235, 7.882, 23.415], [8.986, 5.218, 22.311], [1.863, 2.897, 19.537], [5.487, 1.334, 23.767], [7.236, 7.879, 23.411], [3.734, 1.373, 21.816], [0.732, 9.268, 15.596], [7.238, 9.346, 22.017], [5.487, 6.584, 23.781], [8.855, 9.544, 18.429], [0.234, 2.63, 23.405], [3.402, 5.516, 18.947], [5.487, 10.462, 22.298], [0.238, 6.629, 21.83], [8.984, 9.03, 23.839], [1.984, 10.466, 22.304], [5.483, 3.776, 23.828], [5.008, 9.371, 18.658], [5.337, 2.72, 19.779], [3.065, 0.018, 15.825], [7.343, 0.603, 18.054], [1.984, 1.338, 23.772], [8.984, 10.466, 22.305], [7.257, 1.774, 19.67], [1.989, 5.219, 22.305], [0.471, 5.469, 18.604], [8.982, 1.335, 23.778], [6.103, 4.083, 16.227], [9.238, 2.761, 19.719], [7.507, 5.917, 17.967], [10.31, 10.249, 14.372], [9.76, 3.678, 10.464], [0.961, 5.94, 13.88], [4.157, 9.444, 14.823], [4.471, 5.527, 14.46], [3.869, 3.512, 12.222], [8.706, 3.319, 14.116], [8.688, 9.779, 13.481], [2.006, 7.317, 20.2], [7.071, 9.209, 13.001], [5.856, 5.33, 20.094], [5.654, 1.451, 16.23], [6.793, 10.393, 16.237], [7.125, 5.64, 16.067], [0.8, 4.162, 14.646], [6.935, 8.648, 18.66], [0.19, 8.365, 18.188], [9.991, 3.207, 15.415], [5.386, 9.35, 16.682], [5.153, 6.3, 16.918], [3.952, 1.64, 16.475], [6.226, 2.255, 13.707], [3.746, 3.113, 17.798]]}, "structure_after_r2SCAN": {"cell_angstrom": [10.5, 10.5, 29.0], "elements": "O Si O Si O O Si Si O Si O Si O O O O Si O O O O Si Si O O O Si O O O O O Si O O O O Si O O O O Si O O Si Si Si O O O Si O O Si O O O O O O Si Si O O O O O Si Si Si Si O O O O O Hf O Hf O Hf O O O O Hf O O O Hf O O O Hf Hf O O O O O Hf O O O Hf O O O O O Hf Hf Hf Hf Hf Hf O O Hf O O O O Hf Hf O Hf O O Hf O Hf O O O O Hf Hf Hf O O O O O Ti O Te Ti O O O O O Ti O O Ti Te O O O Ti O O Ti O O", "tags": "110001111000001110101000011001101010100010010100000011001001111111111100121211121111221212211211111221221222122112122122212212122222111122121211111111111111111111111111", "positions_angstrom": [[3.372, 9.827, 13.151], [7.35, 2.925, 13.072], [5.775, 4.204, 5.422], [0.482, 7.724, 6.065], [7.397, 4.171, 7.432], [2.933, 3.455, 9.762], [5.623, 0.332, 10.367], [3.66, 6.168, 15.752], [6.605, 4.461, 12.919], [7.151, 4.893, 5.985], [1.87, 5.605, 8.3], [2.647, 4.184, 8.311], [4.549, 8.046, 6.323], [10.038, 4.964, 7.296], [5.058, 1.848, 10.587], [5.951, 5.803, 10.815], [5.721, 7.0, 9.778], [0.224, 9.252, 5.52], [7.135, 7.901, 9.84], [6.677, 8.81, 7.436], [6.032, 10.048, 11.739], [1.114, 0.074, 5.973], [10.056, 5.0, 5.665], [2.691, 8.866, 8.226], [0.391, 0.531, 7.341], [0.484, 5.24, 12.192], [3.584, 2.518, 10.952], [0.072, 7.45, 7.64], [1.223, 1.496, 5.192], [10.222, 6.065, 9.802], [0.828, 10.348, 12.849], [8.544, 4.627, 5.161], [3.356, 8.963, 9.702], [0.797, 4.043, 5.185], [2.594, 1.284, 11.399], [3.434, 2.932, 5.476], [6.905, -0.012, 9.42], [5.918, 7.465, 6.954], [4.088, 4.281, 7.575], [10.306, 6.548, 5.183], [3.343, 7.692, 15.217], [8.363, 1.619, 7.526], [0.286, 5.98, 8.321], [7.345, 2.769, 9.51], [2.669, 10.062, 6.026], [6.935, 5.854, 12.104], [9.507, 0.617, 8.149], [7.537, 9.067, 8.781], [5.611, 6.534, 8.246], [2.092, 7.518, 6.013], [8.942, 9.605, 8.254], [4.738, 3.371, 6.379], [8.014, 2.13, 11.823], [9.592, 1.22, 9.689], [7.131, 2.637, 7.916], [1.788, 3.089, 7.438], [8.458, 5.726, 11.641], [5.706, 2.26, 7.149], [6.842, 6.506, 6.017], [6.719, 7.259, 12.885], [4.363, 10.197, 9.59], [8.68, 2.393, 10.365], [3.005, 7.015, 19.326], [2.294, 5.5, 16.348], [8.032, 9.426, 16.408], [4.314, 7.714, 10.141], [3.16, 2.585, 15.014], [2.239, 9.239, 10.843], [2.251, 10.341, 12.065], [9.828, 5.15, 11.066], [1.808, 2.898, 5.801], [3.081, 8.616, 6.661], [2.774, 8.215, 18.133], [1.596, 9.013, 23.792], [6.894, 3.359, 18.4], [5.096, 9.011, 23.788], [-0.094, 3.169, 17.324], [-0.287, 6.974, 19.702], [8.521, 8.039, 19.915], [3.347, 2.614, 23.354], [8.538, 5.516, 20.079], [3.202, 1.656, 19.687], [-0.118, 0.315, 17.996], [1.597, 0.298, 20.199], [3.349, 4.083, 21.963], [6.848, 4.082, 21.972], [6.759, 6.886, 19.707], [1.605, 6.57, 23.737], [10.041, 1.309, 15.1], [-0.154, 4.086, 21.976], [6.846, 2.609, 23.359], [8.611, 0.24, 20.08], [5.028, 0.156, 20.083], [8.596, 6.569, 23.744], [-0.035, 1.454, 19.649], [1.265, 9.508, 17.282], [5.86, 9.626, 14.439], [3.168, 0.391, 18.11], [4.51, 7.597, 19.716], [1.6, 3.762, 23.784], [6.85, 1.357, 21.773], [4.598, 3.497, 14.021], [3.355, 6.611, 21.778], [-0.161, 1.36, 21.778], [8.495, 4.429, 16.335], [5.099, 5.2, 22.26], [-0.156, 9.332, 21.978], [6.849, 6.61, 21.782], [9.434, 6.421, 14.391], [3.345, 9.331, 21.972], [8.594, 3.76, 23.792], [5.066, 4.257, 18.365], [1.629, 4.268, 17.801], [3.348, 7.862, 23.365], [8.781, 4.257, 18.406], [-0.154, 7.865, 23.372], [8.596, 5.201, 22.268], [1.511, 2.848, 19.504], [5.098, 1.317, 23.724], [6.847, 7.862, 23.368], [3.345, 1.356, 21.772], [0.426, 9.167, 15.529], [6.849, 9.329, 21.974], [5.098, 6.567, 23.738], [8.506, 9.48, 18.425], [-0.155, 2.613, 23.362], [3.047, 5.424, 18.912], [5.097, 10.445, 22.255], [-0.152, 6.612, 21.786], [8.594, 9.013, 23.796], [1.595, 10.449, 22.261], [5.094, 3.759, 23.785], [4.629, 9.302, 18.625], [4.966, 2.671, 19.731], [2.742, -0.103, 15.767], [6.996, 0.56, 18.008], [1.595, 1.321, 23.729], [8.595, 10.449, 22.262], [6.883, 1.736, 19.621], [1.6, 5.202, 22.262], [0.103, 5.398, 18.537], [8.593, 1.318, 23.735], [5.851, 3.974, 16.05], [8.851, 2.713, 19.693], [7.232, 5.861, 17.897], [10.168, 10.216, 14.261], [9.688, 3.646, 10.524], [0.608, 5.908, 14.004], [3.918, 9.343, 14.823], [4.179, 5.408, 14.432], [3.809, 3.444, 12.245], [8.559, 3.252, 14.058], [8.535, 9.694, 13.464], [1.634, 7.194, 20.145], [6.902, 9.116, 13.018], [5.502, 5.274, 20.012], [5.274, 1.34, 16.151], [6.487, 10.295, 16.218], [6.885, 5.536, 15.996], [0.582, 4.108, 14.735], [6.558, 8.607, 18.666], [-0.153, 8.306, 18.159], [9.752, 3.112, 15.411], [5.049, 9.27, 16.659], [4.843, 6.116, 16.908], [3.578, 1.54, 16.401], [6.101, 2.156, 13.682], [3.391, 3.033, 17.728]]}, "run_times": ["melt and quench of 2 cells with the learned potential PET-MAD, 64 runs (168 atoms): 2,744 to 5,994 s each on 4 vCPUs (AMD EPYC, Intel Xeon).", "r²SCAN relaxation, 128 runs (168 atoms): 97 to 1,153 s each on 16 vCPUs (AMD EPYC, Intel Xeon).", "HSE06 single point, 4 runs (168 atoms): 422 to 689 s each on 16 vCPUs (AMD EPYC, Intel Xeon)."]}